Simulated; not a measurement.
{"series": "Exchange of OMe in TiCp(OMe)3 with a co-reactant, in the gas", "what_changes": "the co-reactant", "about": "These values are gathered from the members' own records, and the series may have further members that aren't given here. A pair of members is compared in the methods that have both. The methods disagree on it if two put it in opposite orders, each by more than any stated margin, and it's otherwise too close to tell if one is within that margin. Signs are counted likewise. A percentage is null where the mean size is within the margin. Agreement between methods doesn't show that they're right.", "quantities": [{"quantity": "the reaction's enthalpy at 298 K, in kJ/mol", "methods_and_checks": ["Single points, in Gaussian bases, on PBE0-D3(BJ) structures, with shared vibrational and spin–orbit terms. CCSD(T) is in a triple-zeta basis, with MP2's correction to quadruple zeta. A member may never have been made. The check that follows covers only the members that are marked as within it. On 30 measured exchange enthalpies (nearly all the mean, per ligand, of replacing all of a centre's halides, methyls or hydrides with HF or water), ωB97M-V is off by a mean of 5 kJ/mol (11%), and passes the marks that were set beforehand."], "members": [{"member": "H2, which leaves H on the centre and gives H–OMe", "ωB97M-V": 105.8, "PBE0-D3(BJ)": 108.6, "r²SCAN-D4": 129.0, "ωB97M(2)": 113.4, "CCSD(T)": 113.8}, {"member": "SiH4, which leaves H on the centre and gives SiH3–OMe", "ωB97M-V": 32.4, "PBE0-D3(BJ)": 43.2, "r²SCAN-D4": 52.9, "ωB97M(2)": 40.0, "CCSD(T)": 38.2}, {"member": "HF, which leaves F on the centre and gives H–OMe", "ωB97M-V": -49.0, "PBE0-D3(BJ)": -45.5, "r²SCAN-D4": -48.8, "ωB97M(2)": -45.0, "CCSD(T)": -38.9}, {"member": "NH3, which leaves NH2 on the centre and gives H–OMe", "ωB97M-V": 61.1, "PBE0-D3(BJ)": 62.0, "r²SCAN-D4": 68.3, "ωB97M(2)": 63.9, "CCSD(T)": 61.8}, {"member": "H2O, which leaves OH on the centre and gives H–OMe", "ωB97M-V": 9.2, "PBE0-D3(BJ)": 12.1, "r²SCAN-D4": 12.6, "ωB97M(2)": 11.8, "CCSD(T)": 13.3}], "agreement": {"margin": 4.0, "all methods": {"on_each_member's_sign": {"agree": 5, "disagree": 0}, "on_each_pair's_order": {"agree": 10, "disagree": 0}}, "PBE0-D3(BJ) against ωB97M-V": {"on_each_member's_sign": {"agree": 5, "disagree": 0}, "on_each_pair's_order": {"agree": 10, "disagree": 0}, "mean_difference": 4.18, "mean_absolute_difference_as_percent_of_the_mean_size": 8.1, "mean_absolute_difference_in_changes_between_members_as_percent_of_their_mean_size": 5.7}, "r²SCAN-D4 against ωB97M-V": {"on_each_member's_sign": {"agree": 5, "disagree": 0}, "on_each_pair's_order": {"agree": 10, "disagree": 0}, "mean_difference": 10.9, "mean_absolute_difference_as_percent_of_the_mean_size": 21.2, "mean_absolute_difference_in_changes_between_members_as_percent_of_their_mean_size": 17.5}, "ωB97M(2) against ωB97M-V": {"on_each_member's_sign": {"agree": 5, "disagree": 0}, "on_each_pair's_order": {"agree": 10, "disagree": 0}, "mean_difference": 4.92, "mean_absolute_difference_as_percent_of_the_mean_size": 9.6, "mean_absolute_difference_in_changes_between_members_as_percent_of_their_mean_size": 4.1}, "CCSD(T) against ωB97M-V": {"on_each_member's_sign": {"agree": 5, "disagree": 0}, "on_each_pair's_order": {"agree": 10, "disagree": 0}, "mean_difference": 5.74, "mean_absolute_difference_as_percent_of_the_mean_size": 11.1, "mean_absolute_difference_in_changes_between_members_as_percent_of_their_mean_size": 6.3}}}, {"quantity": "the saddle point's enthalpy over the separate reactants at 298 K, in kJ/mol", "methods_and_checks": ["Single points, in Gaussian bases, on PBE0-D3(BJ) structures, with shared vibrational and spin–orbit terms. CCSD(T) is in a triple-zeta basis, with MP2's correction to quadruple zeta. A member may never have been made. The check that follows covers only the members that are marked as within it. A check on 9 measured activation energies (of β-hydride elimination from alkyls of B, Al and Ga, and of the decay of SiH4, Si2H6 and GeH4) missed its marks, as only 5 gave a saddle in PBE0. With ωB97M-V added for such saddles, 9 of the same cases give one, and ωB97M-V is off by a mean of 10 kJ/mol (6.3%), and most on Si2H6, whose saddle lies under its products. Its changes between like molecules are 83% off, and too few are clear for a verdict. Any complex of the two reactants isn't calculated here. Where a Lewis acid meets a base such as NH3 or H2O, the barrier from their complex can be higher by 100 kJ/mol or more."], "members": [{"member": "H2, which leaves H on the centre and gives H–OMe", "ωB97M-V": 145.2, "PBE0-D3(BJ)": 134.8, "r²SCAN-D4": 136.7, "ωB97M(2)": 144.5, "CCSD(T)": 146.9}, {"member": "SiH4, which leaves H on the centre and gives SiH3–OMe", "ωB97M-V": 46.0, "PBE0-D3(BJ)": 42.3, "r²SCAN-D4": 44.5, "ωB97M(2)": 43.9, "CCSD(T)": 42.5}, {"member": "HF, which leaves F on the centre and gives H–OMe", "note": "The saddle lies below the separate reactants, which first bind to each other.", "ωB97M-V": -16.1, "PBE0-D3(BJ)": -14.3, "r²SCAN-D4": -26.5, "ωB97M(2)": -16.0, "CCSD(T)": -13.4}, {"member": "NH3, which leaves NH2 on the centre and gives H–OMe", "ωB97M-V": 65.8, "PBE0-D3(BJ)": 62.3, "r²SCAN-D4": 58.5, "ωB97M(2)": 65.6, "CCSD(T)": 62.8}, {"member": "H2O, which leaves OH on the centre and gives H–OMe", "ωB97M-V": 26.3, "PBE0-D3(BJ)": 26.1, "r²SCAN-D4": 16.6, "ωB97M(2)": 25.9, "CCSD(T)": 24.5}], "agreement": {"margin": 4.0, "all methods": {"on_each_member's_sign": {"agree": 5, "disagree": 0}, "on_each_pair's_order": {"agree": 10, "disagree": 0}}, "PBE0-D3(BJ) against ωB97M-V": {"on_each_member's_sign": {"agree": 5, "disagree": 0}, "on_each_pair's_order": {"agree": 10, "disagree": 0}, "mean_difference": -3.2, "mean_absolute_difference_as_percent_of_the_mean_size": 6.5, "mean_absolute_difference_in_changes_between_members_as_percent_of_their_mean_size": 7.7}, "r²SCAN-D4 against ωB97M-V": {"on_each_member's_sign": {"agree": 5, "disagree": 0}, "on_each_pair's_order": {"agree": 10, "disagree": 0}, "mean_difference": -7.48, "mean_absolute_difference_as_percent_of_the_mean_size": 12.5, "mean_absolute_difference_in_changes_between_members_as_percent_of_their_mean_size": 5.6}, "ωB97M(2) against ωB97M-V": {"on_each_member's_sign": {"agree": 5, "disagree": 0}, "on_each_pair's_order": {"agree": 10, "disagree": 0}, "mean_difference": -0.66, "mean_absolute_difference_as_percent_of_the_mean_size": 1.2, "mean_absolute_difference_in_changes_between_members_as_percent_of_their_mean_size": 1.4}, "CCSD(T) against ωB97M-V": {"on_each_member's_sign": {"agree": 5, "disagree": 0}, "on_each_pair's_order": {"agree": 10, "disagree": 0}, "mean_difference": -0.78, "mean_absolute_difference_as_percent_of_the_mean_size": 4.2, "mean_absolute_difference_in_changes_between_members_as_percent_of_their_mean_size": 4.7}}}]}